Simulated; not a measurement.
{"formula": "Mg8AgZn2", "space_group": "C2/m", "property": "plasma frequency and Fermi velocity", "method": {"name": "r²SCAN", "program": "The DFT code and BoltzTraP2 26.3.1", "known_error": "In our tests on 28 metals, its plasma frequencies missed the measured ones by 13% in the median and were mostly too high, most of all in the magnets Fe and FeSn, at 1.7 and 2.6 times the measured."}, "notes": ["BoltzTraP2 interpolated the bands from 6132 irreducible k-points. The sums over the Fermi surface are at 300 K, without spin–orbit coupling. The plasma frequency is Drude's, unscreened. All electrons are taken to have one mean free path λ, which isn't calculated. Correlations that make electrons heavier are left out."], "structure": {"cell": {"a": 15.332, "b": 4.604, "c": 6.806, "beta": 114.16}, "sites": [["Mg", "4i", 0.1041, 0, 0.4474], ["Mg", "4i", 0.1689, 0, 0.9287], ["Mg", "4i", 0.3185, 0, 0.7443], ["Mg", "4i", 0.4763, 0, 0.2357], ["Ag", "2a", 0, 0, 0], ["Zn", "4i", 0.3151, 0, 0.3303]], "relaxed_in": "r²SCAN", "starting_structure": "a calculated one from the Alexandria database"}, "values": {"plasma_frequency_eV": 6.1, "rms_fermi_velocity_1e5_m_per_s": 9.61, "resistivity_times_mean_free_path_1e-16_ohm_m2": 13.4, "lowest_plasma_frequency_eV": 5.7, "highest_plasma_frequency_eV": 6.57, "resistivity_times_mean_free_path_along_best_axis_1e-16_ohm_m2": 11.8, "resistivity_times_mean_free_path_along_worst_axis_1e-16_ohm_m2": 14.7}, "ground_state": {"method": "r²SCAN", "program": "dft", "energy_above_hull_meV_per_atom": 34, "magnetic_order": "none"}, "notes_on_the_results": {"notes": ["The plasma frequency is 6.57 eV along b, 6.01 at 2° from the normal to the bc plane and 5.70 at 2° from c, with a root mean square of 6.10. On their own k-mesh, these sums have 0.31 states per eV and atom at the Fermi level.", "The resistivity times λ is 11.8 × 10⁻¹⁶ Ω m² along b, 13.9 at 2° from the normal to the bc plane and 14.7 at 2° from c, with a harmonic mean of 13.4."]}, "run_times": {"this_property": ["r²SCAN single point with band energies, 13 runs (11 atoms, 192 k-points): from 9 s (bands at 102 k-points) to 43 s (bands at 1,533 k-points) on 16 vCPUs (AMD EPYC), summing to 5.1 min.", "BoltzTraP2, band interpolation and Boltzmann transport, 4 runs (11 atoms, 8 bands): from 11 s (102 irreducible k-points) to 43 s (2,071 irreducible k-points) on 4 vCPUs (AMD EPYC), summing to 90 s.", "BoltzTraP2, band interpolation and Boltzmann transport (11 atoms, 8 bands, 6,132 irreducible k-points): 1.7 min on 32 vCPUs (Intel Xeon).", "Together these used 2.4 vCPU-hours."]}}